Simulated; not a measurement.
{"material": "amorphous Ge₄₂Si₂₂Te₃₆", "family": "selector and phase-change alloys", "design": {"base": "Ge", "second": "Si", "second_percent": 22, "third": "Te", "third_percent": 36, "fourth": null, "fourth_percent": 0}, "nominal_atomic_percent": {"Ge": 42.0, "Si": 22.0, "Te": 36.0}, "method": "One cell of this glass, which learned potentials quenched from the melt and DFT then relaxed. One cell's values scatter about the glass's. The melts were cooled under a load, which was chosen to bring six trial glasses near their measured densities. So fast a quench leaves more disorder than a real glass has, and the composition may really crystallise or unmix. VASP then calculated the cells in r²SCAN+rVV10 at one k-point, without spin. A learned potential proposes how the ions follow a strain or a field, and directions in which it slides are pinned. That can leave one cell's modulus a fifth too high. The moduli are Voigt's averages, an upper bound. Neighbours are counted within 0.4 Å of the sum of their covalent radii but not across four-membered rings, and their means are over the atoms. The mean bond length averages each kind of bond's median. The formation energy is from the elements' crystals and molecules, with no correction. The electrons' responses are plain r²SCAN's. The spectrum is of independent electrons on a finer mesh, with the empty bands raised by HSE06's shift. Tauc's line is fitted where α is 100,000 to 400,000 per cm. The index is at 1550 nm, from that spectrum alone. The index leaves out the defects' absorption, below the Tauc gap or under 0.25 eV in r²SCAN. A nearly gapless cell's index can be a fifth from the others'.", "check_against_measurements": {"summary": "Against measurements on chalcogenide films and glasses, this method's mean error, and its root-mean-square error in a change, were: density 3% low and 4% (32 cases, and 1 with no value); Young's modulus 14% low and 20% (32 cases); index 7% high and 11% (18 cases); dielectric constant κ 4% high and 24% (8 cases, and 2 with no value); Tauc gap 22% low and 29% (27 cases). Over amorphous materials of all sorts, they were 1% high and 2% for 50 bond lengths, and 1% high and 13% for 53 coordination numbers. Between like materials the Tauc gap did no better than predicting no change. There were too few cases to judge dielectric constant κ. No formation energy or thermal conductivity was compared.", "properties": {"density": {"bar": "met", "least_change_taken_as_resolved": "10%"}, "Young's modulus": {"bar": "missed, with an error in a change of 20%, against a bar of 13% and 44% for predicting no change", "least_change_taken_as_resolved": "22%"}, "refractive index": {"bar": "missed, with an error in a change of 11%, against a bar of 3.5% and 22% for predicting no change", "least_change_taken_as_resolved": "13%"}, "mean bond length": {"bar": "missed, with an error in a change of 2.7% among films, against a bar of 2% and 22% for predicting no change", "least_change_taken_as_resolved": "4%"}, "mean coordination number": {"bar": "missed, with an error in a change of 13% (15% among films), against a bar of 10% and 69% for predicting no change", "least_change_taken_as_resolved": "17%"}}, "failed": {"Tauc gap, between like materials": "an error in a change of 29%, against a bar of 9% and 24% for predicting no change"}}, "atoms_in_the_cell": {"Ge": 42, "Si": 22, "Te": 36}, "density_g_per_cm3": 4.944, "youngs_modulus_gpa": 48.957, "mean_coordination": 3.26, "mean_bond_length_angstrom": 2.535, "formation_energy_ev_per_atom": 0.093, "refractive_index": 4.209, "tauc_gap_ev": 0.719, "bulk_modulus_gpa": 31.541, "shear_modulus_gpa": 19.72, "hse06_gap_between_levels_at_gamma_ev": 0.958, "failures": ["It gave no response to a field. Its Born charges missed their sum rule by over 0.1 e an atom, as a stalled run's can, and it is left out."], "structure_from_the_learned_potential": {"cubic_cell_side_angstrom": 14.094, "positions_angstrom": {"Ge": [[12.604, 2.105, 9.389], [10.004, 8.766, 0.343], [13.624, 3.589, 4.303], [10.698, 10.986, 13.731], [9.879, 10.97, 3.373], [1.393, 11.422, 4.632], [0.232, 12.121, 13.249], [6.757, 11.598, 13.13], [4.137, 11.61, 10.483], [11.326, 10.18, 5.21], [11.24, 0.346, 1.446], [7.221, 2.859, 1.109], [2.833, 6.256, 12.27], [0.536, 7.621, 4.197], [3.592, 1.49, 8.224], [7.185, 5.817, 6.871], [11.716, 6.149, 6.617], [11.448, 12.265, 6.534], [11.308, 4.836, 0.912], [2.591, 10.198, 2.702], [4.832, 13.151, 6.396], [12.759, 0.414, 11.288], [11.873, 7.276, 1.056], [6.231, 11.597, 5.057], [7.885, 11.092, 8.678], [4.872, 1.548, 6.028], [11.547, 10.976, 10.173], [8.259, 7.842, 5.926], [6.469, 10.109, 1.067], [12.98, 11.532, 8.3], [13.772, 0.992, 7.588], [1.596, 2.371, 7.038], [1.314, 8.118, 13.431], [10.629, 3.443, 8.67], [13.724, 9.709, 5.157], [0.225, 7.57, 1.641], [10.198, 1.85, 3.137], [13.249, 2.502, 12.529], [8.511, 9.257, 2.201], [3.243, 5.485, 8.344], [7.142, 6.334, 0.32], [8.48, 12.512, 4.688]], "Si": [[10.522, 8.391, 6.709], [13.832, 4.218, 9.379], [12.396, 0.297, 5.813], [11.341, 11.98, 1.698], [8.241, 4.088, 5.62], [9.04, 12.424, 12.834], [11.618, 2.391, 4.989], [9.344, 3.782, 1.953], [4.997, 13.085, 12.35], [8.585, 7.318, 3.613], [0.654, 13.114, 8.478], [12.586, 10.597, 12.326], [10.479, 3.993, 6.332], [5.838, 2.81, 13.263], [1.381, 2.026, 4.723], [7.32, 1.893, 5.677], [8.058, 5.042, 3.461], [13.952, 5.65, 5.652], [9.139, 12.557, 6.978], [8.234, 0.665, 3.888], [1.098, 4.669, 7.489], [13.303, 3.896, 1.958]], "Te": [[8.798, 0.941, 7.558], [1.261, 5.119, 1.254], [9.605, 12.765, 10.354], [1.139, 4.046, 11.476], [5.038, 8.047, 0.556], [2.345, 10.506, 13.062], [11.182, 4.064, 12.545], [10.068, 8.988, 9.172], [1.309, 13.772, 10.797], [4.432, 3.558, 9.582], [9.765, 0.733, 13.404], [5.748, 4.457, 2.637], [13.676, 1.55, 0.928], [13.98, 9.191, 7.725], [7.834, 6.177, 9.332], [6.226, 9.952, 11.177], [11.838, 5.811, 9.354], [11.106, 6.918, 3.683], [5.855, 5.128, 12.375], [5.872, 13.026, 8.788], [4.968, 11.53, 2.763], [6.332, 9.499, 6.606], [6.319, 1.045, 11.526], [3.007, 8.365, 4.605], [4.682, 5.677, 6.158], [6.734, 0.423, 1.907], [8.295, 3.551, 9.871], [2.539, 11.831, 7.09], [3.623, 1.724, 3.678], [13.618, 10.924, 1.776], [3.469, 2.457, 14.018], [0.141, 13.894, 4.086], [3.371, 13.784, 0.088], [3.042, 7.56, 9.926], [8.878, 7.48, 12.555], [13.029, 8.093, 12.229]]}}, "structure_relaxed_by_dft": {"cubic_cell_side_angstrom": 14.052, "positions_angstrom": {"Ge": [[12.508, 2.064, 9.317], [10.034, 8.775, 0.35], [13.569, 3.572, 4.254], [10.751, 10.961, 13.654], [9.896, 10.986, 3.374], [1.485, 11.403, 4.659], [0.284, 12.108, 13.233], [6.675, 11.446, 13.042], [4.107, 11.611, 10.382], [11.366, 10.193, 5.19], [11.156, 0.356, 1.419], [7.23, 2.887, 1.076], [2.876, 6.144, 12.277], [0.554, 7.581, 4.213], [3.485, 1.417, 8.26], [7.194, 5.864, 6.838], [11.672, 6.141, 6.615], [11.393, 12.255, 6.535], [11.285, 4.856, 0.883], [2.611, 10.097, 2.718], [4.831, 13.237, 6.38], [12.615, 0.307, 11.177], [11.889, 7.262, 1.019], [6.185, 11.623, 5.017], [7.841, 10.972, 8.614], [4.816, 1.736, 6.069], [11.555, 10.946, 10.12], [8.275, 7.906, 5.924], [6.47, 10.038, 1.094], [12.986, 11.511, 8.256], [13.749, 0.99, 7.539], [1.595, 2.406, 7.002], [1.459, 8.11, 13.422], [10.547, 3.429, 8.613], [13.759, 9.682, 5.172], [0.287, 7.548, 1.643], [10.155, 1.875, 3.102], [13.003, 2.414, 12.432], [8.551, 9.287, 2.21], [3.203, 5.448, 8.396], [7.363, 6.246, 0.293], [8.447, 12.523, 4.643]], "Si": [[10.545, 8.411, 6.696], [13.728, 4.179, 9.391], [12.357, 0.294, 5.767], [11.338, 11.981, 1.678], [8.224, 4.128, 5.576], [8.965, 12.261, 12.761], [11.563, 2.38, 4.965], [9.317, 3.842, 1.958], [4.984, 13.037, 12.275], [8.606, 7.358, 3.626], [0.71, 13.087, 8.452], [12.65, 10.576, 12.25], [10.447, 4.006, 6.293], [5.844, 2.841, 13.187], [1.363, 2.003, 4.681], [7.281, 1.949, 5.639], [8.007, 5.101, 3.422], [13.893, 5.615, 5.644], [9.058, 12.501, 6.956], [8.181, 0.707, 3.837], [1.057, 4.679, 7.509], [13.299, 3.884, 1.902]], "Te": [[8.83, 0.962, 7.446], [1.391, 5.095, 1.419], [9.519, 12.66, 10.29], [0.876, 4.101, 11.618], [5.195, 7.811, 0.914], [2.435, 10.506, 13.035], [10.859, 3.882, 12.563], [10.148, 8.921, 9.168], [1.274, 13.756, 10.81], [4.206, 3.459, 9.733], [9.612, 0.632, 13.373], [5.711, 4.447, 2.599], [13.627, 1.556, 0.837], [14.039, 9.163, 7.755], [7.737, 6.158, 9.315], [5.961, 9.778, 11.177], [11.72, 5.787, 9.37], [11.124, 6.906, 3.645], [5.89, 5.183, 12.335], [5.949, 13.002, 8.75], [4.909, 11.518, 2.719], [6.203, 9.447, 6.456], [6.359, 0.996, 11.508], [3.039, 8.316, 4.675], [4.654, 5.538, 6.194], [6.67, 0.441, 1.865], [8.097, 3.461, 9.599], [2.626, 11.758, 7.144], [3.605, 1.738, 3.648], [13.578, 10.869, 1.808], [3.453, 2.496, 13.879], [0.135, 13.813, 4.031], [3.394, 13.789, 0.088], [3.018, 7.527, 9.964], [8.769, 7.676, 12.482], [13.182, 8.077, 12.116]]}}, "run_times": ["melt and quench on a learned NEP in LAMMPS, and an anneal on PET-MAD-S 1.6, 6 runs (100 atoms): 840 to 899 s each on 4 vCPUs (AMD EPYC, Intel Xeon).", "r²SCAN+rVV10 relaxation in VASP, 6 runs (100 atoms): 392 to 1,400 s each on 16 vCPUs (AMD EPYC, Intel Xeon).", "r²SCAN response to a field in VASP, with no result: 5,037 s on 16 vCPUs (Intel Xeon).", "r²SCAN+rVV10 elastic constants in VASP, 6 runs (100 atoms): 746 to 2,351 s each on 16 vCPUs (AMD EPYC, Intel Xeon).", "HSE06 levels in VASP, 4 runs (100 atoms): 123 to 267 s each on 16 vCPUs (AMD EPYC, Intel Xeon).", "r²SCAN optical spectrum in VASP, 4 runs (100 atoms): 310 to 666 s each on 16 vCPUs (AMD EPYC).", "r²SCAN response to a field in VASP, 3 runs (100 atoms): 1,400 to 7,358 s each on 16 vCPUs (AMD EPYC, Intel Xeon).", "r²SCAN+rVV10 force constants in VASP, 2 runs (100 atoms): 456 to 518 s each on 16 vCPUs (Intel Xeon)."]}